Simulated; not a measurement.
{"formula": "WMo2Te2Se2S2", "space_group": "P3m1", "property": "Bader charges", "method": {"name": "r²SCAN+rVV10, with Bader's analysis of the density", "program": "our DFT code", "known_error": "In our tests on over 100 crystals, our DFT code's and VASP's mean charges of an element differed by 0.01 e in the median, and by about 0.3 e at most, in perchlorates, where our DFT code's match a calculation with all the electrons."}, "notes": ["Sites are numbered by element in the order of the structure's list, and are given only where an element's atoms differ by 0.05 e or more.", "A Bader charge is not an oxidation state: in a salt it's usually smaller, and in an alloy it also counts how the atoms share the space.", "Our own script averages the atoms' charges, and gives any maximum of the density on a bond between two like atoms of a non-metal or metalloid to those atoms.", "Electrons between the atoms, as in an electride, count as an atom's unless the density has a maximum there.", "The values leave out spin–orbit coupling."], "caution": "The crystal's structure or ground state is in some doubt; see the notes after the results.", "values": {"mean_charges_e": {"W": 1.5, "Mo": 0.83, "Te": -0.28, "Se": -0.54, "S": -0.76}, "charges_of_unlike_sites_e": {"Mo1": 1.07, "Mo2": 0.6}, "mean_basin_volumes_Å3": {"W": 13.6, "Mo": 14.5, "Te": 29.1, "Se": 25.8, "S": 22.4}}, "structure": {"cell": {"a": 3.324, "c": 20.596}, "sites": [["W", "1a", 0, 0, 0], ["Mo", "1b", "1/3", "2/3", 0.3074], ["Mo", "1b", "1/3", "2/3", 0.6738], ["Te", "1a", 0, 0, 0.5825], ["Te", "1a", 0, 0, 0.7652], ["Se", "1a", 0, 0, 0.2272], ["Se", "1a", 0, 0, 0.3876], ["S", "1b", "1/3", "2/3", 0.0735], ["S", "1b", "1/3", "2/3", 0.9265]], "relaxed_in": "r²SCAN+rVV10", "starting_structure": "a calculated one from the Alexandria database"}, "ground_state": {"method": "r²SCAN+rVV10", "program": "our DFT code", "energy_above_hull_meV_per_atom": 70, "magnetic_order": "none"}, "notes_on_the_results": {"notes": ["The remaining notes are on the crystal's structure and ground state.", "The ground state's bands, in r²SCAN+rVV10, touch or overlap only slightly, and that functional can close a real gap."]}, "run_times": {"this_property": ["Our DFT code, r²SCAN+rVV10 single point with Bader charges (9 atoms, 450 k-points): 64 s on 4 vCPUs (AMD EPYC)."]}}